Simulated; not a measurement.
{"formula": "SrMg2Bi2", "space_group": "I4/mmm", "property": "relaxed structure and formation energy", "method": {"name": "r²SCAN+rVV10", "program": "dft"}, "notes": ["A learned potential took the relaxation's first steps, and DFT finished it. No distortion of lower symmetry was looked for, except any that an order of spins or orbitals brings, so the crystal may be unstable against one.", "The values with spin–orbit coupling rest on a further run, with no atom moved. All the others leave it out. In our tests on four compounds of Pb, formation energies lay 0.12 eV per atom below measured enthalpies on average without the coupling, and 0.03 below with it.", "The hull is built from a list of measured and predicted phases of these elements, in the same method. Most of those were relaxed by a learned potential and then loosely by DFT, which in a few left the potential's cell as it was.", "Without spin–orbit coupling, which lowers free atoms of Tl, Pb, Bi and Po, the cohesive energy is too high.", "The formation energy is relative to fcc Sr (ferromagnetic in r²SCAN+rVV10, unlike the real metal; the moments lower that metal by about 8 meV per Sr atom), hcp Mg and rhombohedral Bi.", "Its two gaps alone don't show whether spin–orbit coupling has inverted the bands.", "Without spin–orbit coupling, the gap in r²SCAN+rVV10 of a compound of Pb, Bi or Po can be far wider than the real one, as it is in PbTe and Bi₂Te₃.", "With spin–orbit coupling a gap in r²SCAN+rVV10 is usually too narrow, unless the bands are inverted, so it needn't be nearer the real one than the gap without."], "caution": "Some of these results are doubtful; see the notes after them.", "values": {"formation_energy_eV_per_atom": -0.659, "energy_above_hull_meV_per_atom": 95, "cohesive_energy_eV_per_atom": 2.79, "band_gap_eV": 0.39, "gap_is_direct": false, "least_direct_gap_eV": 0.67, "density_g_per_cm3": 6.01, "volume_Å3_per_atom": 30.62, "magnetic_order": "none", "formation_energy_with_spin_orbit_eV_per_atom": -0.63, "band_gap_with_spin_orbit_eV": 0.13, "least_direct_gap_with_spin_orbit_eV": 0.37, "dimensions_of_bonding": 3, "is_polar": false, "nearest_neighbours_Å": {"Mg–Bi": 2.94, "Sr–Bi": 3.7}, "neighbours": {"Sr": "8 Bi at 3.70 Å [cube]", "Mg": "4 Bi at 2.94 Å and 4 Mg at 3.21 Å", "Bi": "4 Mg at 2.94 Å, 1 Bi at 3.69 Å and 4 Sr at 3.70 Å"}, "lowest_mixture_of_other_formulas": [{"formula": "Sr2Mg2Bi3", "space_group": "C2/m", "share_of_atoms": 0.7, "formation_energy_eV_per_atom": -0.816, "structure_is_from": "Alexandria"}, {"formula": "Mg3Bi2", "space_group": "P-3m1", "share_of_atoms": 0.25, "formation_energy_eV_per_atom": -0.31, "structure_is_from": "the Materials Project"}, {"formula": "Mg", "share_of_atoms": 0.05}], "energy_above_that_mixture_meV_per_atom": -10}, "structure": {"cell": {"a": 4.539, "c": 14.862}, "sites": [["Sr", "2a", 0, 0, 0], ["Mg", "4d", 0, 0.5, 0.25], ["Bi", "4e", 0, 0, 0.3759]], "relaxed_in": "r²SCAN+rVV10", "before_relaxation": {"source": "a calculated one from the Open Quantum Materials Database", "space_group": "I4/mmm", "cell": {"a": 4.559, "c": 14.81}, "sites": [["Sr", "2a", 0, 0, 0], ["Mg", "4d", 0, 0.5, 0.25], ["Bi", "4e", 0, 0, 0.3785]]}}, "notes_on_the_results": {"notes": ["With a gap as narrow as this crystal's, r²SCAN+rVV10 can put the wrong valley lowest, as it does in Ge.", "The crystal lies 95 meV per atom above another structure of this formula, one from the Materials Project in space group P-3m1. That structure has a formation energy of −0.753 eV per atom and 31.6 Å³ per atom, and is listed with 5 atoms in its primitive cell. On its own mesh of k-points, that structure's gap is 1.1 eV in r²SCAN+rVV10. The Materials Project or the COD lists a sample in that space group.", "No moments survive from a start with parallel spins.", "The band gap is indirect, from a point near k = (0.11, 0.11, 0) to the zone-boundary point k = (0.5, 0.5, 0). The least direct gap lies at Γ. Here k is in the reciprocal axes of the conventional cell."], "on_the_method": {"known_error": "On compounds with a large volume per atom in our tests, it missed measured formation enthalpies by 0.06 eV per atom and volumes by 1.7% on average. Its competing phases and elements may have used any of our builds. Put on one zero, their energies agreed within 0.13 meV per atom in nine of ten, but about one magnetic run in fifty ended in another state."}}, "run_times": {"relaxation_and_ground_state": ["The learned potential PET-MAD, first guess at the structure, which DFT may not use (5 atoms): 14 s on 4 vCPUs (Intel Xeon).", "r²SCAN+rVV10 single point, 3 runs (5 atoms): from 6 s (75 k-points, spin-polarised) to 6 s (72 k-points) on 4 vCPUs (AMD EPYC), summing to 18 s.", "r²SCAN+rVV10 relaxation (5 atoms, 147 k-points, 5 steps): 11 s on 4 vCPUs (AMD EPYC).", "r²SCAN+rVV10 single point with band energies, 2 runs (5 atoms, 147 k-points): 7 s (bands at 26 k-points) and 16 s (bands at 89 k-points) on 4 vCPUs (AMD EPYC).", "r²SCAN+rVV10+SOC single point with band energies (5 atoms, 72 k-points, bands at 7 k-points): 8 s on 4 vCPUs (AMD EPYC).", "r²SCAN+rVV10+SOC single point with band energies (5 atoms, 72 k-points, with a search for the band edges over many further k-points): 7 s on 16 vCPUs (AMD EPYC).", "Together these used 6.8 vCPU-minutes."]}}